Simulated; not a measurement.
{"formula": "SrBi2IrO6", "space_group": "P2_1/c", "property": "Bader charges", "method": {"name": "r²SCAN, with Bader's analysis of the density", "program": "our DFT code", "known_error": "In our tests on over 100 crystals, our DFT code's and VASP's mean charges of an element differed by 0.01 e in the median, and by about 0.3 e at most, in perchlorates, where our DFT code's match a calculation with all the electrons."}, "notes": ["A Bader charge is not an oxidation state: in a salt it's usually smaller, and in an alloy it also counts how the atoms share the space.", "Our own script averages the atoms' charges, and gives any maximum of the density on a bond between two like atoms of a non-metal or metalloid to those atoms.", "The values leave out spin–orbit coupling.", "The remaining notes are on the crystal's structure and ground state.", "The magnetic orders were compared without spin–orbit coupling, which is strong on Ir, and can change which is lowest.", "r²SCAN can choose the wrong magnetic order, or give one to a crystal that really has none."], "caution": "The crystal's structure or ground state is in some doubt; see the notes after the results.", "structure": {"cell": {"a": 5.643, "b": 6.397, "c": 9.87, "beta": 123.76}, "sites": [["Sr", "2a", 0, 0, 0], ["Bi", "4e", 0.2244, 0.0568, 0.7179], ["Ir", "2d", 0.5, 0, 0.5], ["O", "4e", 0.1673, 0.0954, 0.2843], ["O", "4e", 0.1916, 0.6494, 0.0125], ["O", "4e", 0.4109, 0.2315, 0.6014]], "relaxed_in": "r²SCAN", "starting_structure": "a calculated one from the Alexandria database"}, "values": {"mean_charges_e": {"Sr": 1.62, "Bi": 1.83, "Ir": 1.78, "O": -1.18}, "mean_basin_volumes_Å3": {"Sr": 16.8, "Bi": 19.9, "Ir": 12.5, "O": 13.2}}, "ground_state": {"method": "r²SCAN", "program": "our DFT code", "energy_above_hull_meV_per_atom": 65, "magnetic_order": "antiferromagnetic"}, "notes_on_the_results": {"notes": ["The remaining notes are on the crystal's structure and ground state.", "The ground state's band edges weren't searched for again with spin–orbit coupling, so its gap with that may be too wide.", "Without a U, the gap in r²SCAN of a compound with moments on an open d shell can be several times too narrow."]}, "run_times": {"this_property": ["Our DFT code, r²SCAN single point with Bader charges (40 atoms, 72 k-points, spin-polarised): 90 s on 16 vCPUs (AMD EPYC)."]}}